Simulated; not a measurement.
{"formula": "Ni7Cu4Zn", "space_group": "P-1", "property": "Bader charges", "method": {"name": "r²SCAN, with Bader's analysis of the density", "program": "our DFT code", "known_error": "In our tests on over 100 crystals, our DFT code's and VASP's mean charges of an element differed by 0.01 e in the median, and by about 0.3 e at most, in perchlorates, where our DFT code's match a calculation with all the electrons."}, "notes": ["A Bader charge is not an oxidation state: in a salt it's usually smaller, and in an alloy it also counts how the atoms share the space.", "Our own script averages the atoms' charges, and gives any maximum of the density on a bond between two like atoms of a non-metal or metalloid to those atoms.", "Electrons between the atoms, as in an electride, count as an atom's unless the density has a maximum there.", "The remaining notes are on the crystal's structure and ground state.", "r²SCAN can give a metal moments that are too large, or that the real one lacks, and can choose the wrong order."], "caution": "The crystal's structure or ground state is in some doubt; see the notes after the results.", "values": {"mean_charges_e": {"Ni": -0.05, "Cu": 0.02, "Zn": 0.29}, "mean_basin_volumes_Å3": {"Ni": 11.1, "Cu": 10.8, "Zn": 10.5}}, "structure": {"cell": {"a": 4.301, "b": 5.001, "c": 6.583, "alpha": 100.98, "beta": 108.79, "gamma": 89.92}, "sites": [["Ni", "1a", 0, 0, 0], ["Ni", "2i", 0.0036, 0.1673, 0.6686], ["Ni", "2i", 0.4952, 0.2466, 0.9977], ["Ni", "2i", 0.5013, 0.4155, 0.6677], ["Cu", "2i", 0.0009, 0.668, 0.6648], ["Cu", "2i", 0.4999, 0.0835, 0.334], ["Zn", "1c", 0, 0.5, 0]], "relaxed_in": "r²SCAN", "starting_structure": "a calculated one from the Alexandria database"}, "ground_state": {"method": "r²SCAN", "program": "our DFT code", "energy_above_hull_meV_per_atom": 51, "magnetic_order": "ferromagnetic", "kind_of_order_is_decided_in_this_method": false}, "notes_on_the_results": {"notes": ["The remaining notes are on the crystal's structure and ground state.", "The magnetic order is undecided, since the lowest states are too close to rank with confidence."]}, "run_times": {"this_property": ["Our DFT code, r²SCAN single point with Bader charges (12 atoms, 768 k-points, spin-polarised): 3.4 min on 16 vCPUs (AMD EPYC)."]}}